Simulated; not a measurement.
{"formula": "Cs4Rb3KBr8", "space_group": "R-3m", "property": "orbital make-up of the electronic states", "method": {"name": "r²SCAN+rVV10, with Löwdin's projections of the states", "program": "our DFT code", "known_error": "In our tests on 61 crystals, our DFT code and VASP agreed within 0.05 eV on a centre and 1 point on a share nine times in ten, but another choice of orbitals often changes a share by 10 to 60% of itself, and typically moves a centre by 0.1 eV, or by 0.3 for an early metal's d and 0.7 for a metal's p."}, "notes": ["Our DFT code projects the states on free atoms' orbitals, made orthogonal by Löwdin's method, and our own script averages over energy, so counts and shares are approximate.", "A shell's centre is the mean energy of the middle 80% of its filled states, over all its element's atoms, and its marks are the means around their 10% and 90% points. Its count includes its share of the bonds, so a formally empty shell has one too.", "Energies are from the valence-band top, and states are counted down to −17 eV. A shell may have gaps between its marks, so its centre is a mean and needn't be a level. Weight in a distant band can pull a mark far out, and the centre too.", "The shares of the highest filled and the lowest empty state are means over any states that are degenerate with them. Those within 0.3 eV can differ, since a flatter band nearby can outweigh that state.", "The empty d shell of Cs isn't projected on, so the other atoms' shares take in part of that weight.", "These states are calculated without spin–orbit coupling, which would split Br 4p, Cs 5p and Rb 4p.", "The remaining notes are on the crystal's structure and ground state.", "The gap of a halide in r²SCAN+rVV10 is typically 25 to 35% too narrow, by our tests."], "caution": "Some of these results are doubtful; see the notes after them.", "values": {"filled_shells": {"Cs 5p": {"electrons_per_atom": 6.0, "centre_eV": -6.3, "lower_mark_eV": -6.5, "upper_mark_eV": -6.2}, "Rb 4p": {"electrons_per_atom": 6.0, "centre_eV": -8.67, "lower_mark_eV": -8.7, "upper_mark_eV": -8.6}, "K 3p": {"electrons_per_atom": 6.0, "centre_eV": -11.53, "lower_mark_eV": -11.7, "upper_mark_eV": -11.5}, "Br 4p": {"electrons_per_atom": 5.8, "centre_eV": -0.34, "lower_mark_eV": -0.7, "upper_mark_eV": -0.1}}, "shares_within_0.3_eV_of_the_valence_band_top_percent": {"Br 4p": 97, "the rest": 3}, "shares_within_0.3_eV_of_the_conduction_band_bottom_percent": {"Br 4p": 2, "the rest": 98}, "shares_of_the_highest_filled_state_percent": {"Br 4p": 98, "the rest": 2}, "shares_of_the_lowest_empty_state_percent": {"the rest": 100}}, "structure": {"cell": {"a": 9.854, "c": 24.42}, "sites": [["Cs", "3a", 0, 0, 0], ["Cs", "9e", 0.5, 0, 0], ["Rb", "9d", 0.5, 0, 0.5], ["K", "3b", 0, 0, 0.5], ["Br", "6c", 0, 0, 0.2446], ["Br", "18h", 0.1638, 0.8362, 0.5767]], "relaxed_in": "r²SCAN+rVV10", "starting_structure": "a calculated one from the Alexandria database"}, "ground_state": {"method": "r²SCAN+rVV10", "program": "our DFT code", "energy_above_hull_meV_per_atom": 28, "magnetic_order": "none"}, "notes_on_the_results": {"notes": ["The highest energy at which Cs 5p holds most of the states is −6.15 eV, and the next band begins 5.20 eV above that. The highest energy at which Rb 4p holds most of the states is −8.60 eV, and the next band begins 2.05 eV above that. The highest energy at which K 3p holds most of the states is −11.50 eV, and the next band begins 2.75 eV above that.", "The rest of the states lies in shells that aren't named, such as most elements' outer s, or in no orbital, as between the atoms. At the conduction-band bottom it is so large that the named shells are a poor description. Most metals' empty p shells aren't projected on, so their neighbours' counts and shares take in part of that weight."]}, "run_times": {"this_property": ["Our DFT code, r²SCAN+rVV10 single point with density of states (16 atoms, 3×3×3 k-mesh, 7×7×7 k-mesh for the density of states): 43 s on 16 vCPUs (Intel Xeon)."]}}